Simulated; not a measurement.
{"material": "amorphous SiO₂/largely crystalline HfO₂ with an oxide layer of 75% Lu and 25% W", "family": "dipole layers between amorphous silica and largely crystalline hafnia", "design": {"dopant": "W", "codopant": "Lu", "share": 75}, "added_cations_1e14_per_cm2": {"Lu": 5.44, "W": 1.81}, "method": "Learned potentials made this structure. NEP89 quenched the two films, and PET-MAD relaxed them, and then, with every mass set to 25 u, melted the middle of the stack at 5000 K, held it at 3200 K for 4.5 ps, cooled it to 1400 K in 9 ps and then to 100 K, and relaxed it. r²SCAN at 500 eV (PAW, Γ point, dipole correction) then relaxed it for up to 12 steps, towards 0.12 eV/Å. Atoms tagged 0 stayed where the potentials put them, and those tagged 2 moved as one body. The undoped stacks' and crystalline oxides' values were calculated beforehand in the DFT code, with the same PAW files. A threshold shift is the vacuum step of a blank, which is the same stack with a layer of HfO₂, less this stack's.", "check_against_measurements": "This method missed its check: for six elements, differences between mean shifts were 0.32 V off, where 0.25 was allowed and predicting no change gives 0.44. That supports a large change's direction, and not its size. The other quantities are unchecked. No measured shift was compared for Lu. No measured shift was compared for W.", "limits": "There is no silicon channel, gate metal or fixed charge, and the layer was put at the interface by hand. The potentials have no explicit long-range electrostatics. PET-MAD's energies favour large dipoles more than r²SCAN's do, so it probably exaggerates differences between layers. The slab's free faces can set its gap. The melt's height is fixed by an assumed volume for each oxide, which the added thickness mostly repeats.", "note": "This is one small glass. Its step scatters from glass to glass by 0.6 to 1.2 V, depending on the layer, so only the mean of many is a prediction. A state's shares are as the DFT code divides it among the atoms, and another division would give other shares.", "zero_of_the_shifts": "The blank only adds HfO₂ to HfO₂, which should shift nothing, yet its vacuum step lies 0.26 ± 0.05 V from that of the stack with no layer, for an unknown cause. So the zero of these shifts is unsure by about that much, and those from the blank were mostly more negative than the measured ones. This layer's mean shift is negative from the blank and positive from the stack with no layer, so the calculation doesn't show which way it moves a threshold.", "threshold_shift_of_all_cells_V": {"mean": -0.104, "standard_error": 0.07, "cells": 127, "mean_from_the_stack_with_no_layer": 0.164}, "r2SCAN": {"vacuum_step_hafnia_less_silica_eV": -0.582, "slab_gap_eV": 3.519, "highest_filled_state_shares": {"O": 0.95, "Si": 0.0, "Hf": 0.04, "W": 0.0, "Lu": 0.01}, "lowest_empty_state_shares": {"O": 0.39, "Si": 0.01, "Hf": 0.04, "W": 0.52, "Lu": 0.05}, "threshold_shift_V": -1.093, "largest_force_left_eV_per_angstrom": 0.113, "dopants": {"Lu": {"effective_coordination_number": 4.74, "oxygen_bond_angstrom": 2.182, "share_of_its_oxygens_on_Si": 0.57, "share_of_its_oxygens_on_Hf": 0.39}, "W": {"effective_coordination_number": 4.68, "oxygen_bond_angstrom": 1.856, "share_of_its_oxygens_on_Si": 0.09, "share_of_its_oxygens_on_Hf": 0.55}}, "Si_O_Si_bridges": 39, "oxygens_on_one_Si": 18, "O_O_bonds": 0}, "structure_from_the_learned_potentials": {"cell_angstrom": [10.5, 10.5, 30.0], "elements": "O O O Si O O O Si Si Si O O O O Si O O O O O O O O O O Si Si O O O Si Si O Si O O Si O O O Si Si Si O Si O O Si O O O O O O O O Si O Si O O Si Si O Si O Si Si O Si O O O Hf O O Hf O O Hf O O O Hf O O Hf Hf Hf O O Hf Hf O O O Hf Hf O O O O O O O Hf O Hf Hf Hf O O O O O O O Hf O O Hf O O Hf O Hf O O O Hf Hf O Hf O O O O O O O O Hf Hf O O O O O O W Lu Lu O Lu O Lu Lu O W Lu O O O O O O O", "tags": "10011101101011011000001010011010111000100000101001110010001011000011011122122111111212222111221121222212211112121222111122112111111121211222212111111111111111111111111", "positions_angstrom": [[4.289, 1.599, 14.728], [8.244, 7.063, 5.377], [1.873, 1.411, 7.196], [1.369, 5.589, 11.67], [0.732, 4.234, 11.105], [2.185, 6.319, 10.415], [1.326, 9.439, 7.465], [6.616, 6.099, 10.965], [7.496, 3.505, 10.905], [7.905, 9.722, 8.672], [5.058, 5.824, 11.325], [9.821, 8.393, 6.655], [4.658, 3.85, 13.234], [0.908, 2.394, 16.014], [4.308, 3.884, 6.585], [1.623, 0.225, 14.237], [6.105, 3.155, 10.114], [9.495, 9.501, 9.002], [7.973, 9.884, 5.462], [5.726, 4.216, 5.862], [7.394, 2.097, 5.729], [3.8, 10.243, 7.69], [9.25, 9.556, 13.525], [7.485, 3.846, 7.778], [7.242, 5.903, 9.449], [7.238, 3.66, 6.166], [0.405, 1.994, 6.945], [3.007, 0.617, 12.084], [0.305, 6.476, 12.537], [1.698, 5.361, 7.932], [6.348, 9.191, 11.266], [2.68, 9.256, 8.313], [3.665, 3.768, 10.759], [1.756, 1.279, 12.976], [8.3, 2.297, 11.586], [7.784, 0.582, 7.791], [1.443, 4.853, 6.402], [3.001, 4.612, 5.891], [7.038, 9.983, 12.477], [8.394, 4.509, 5.387], [8.338, 4.94, 8.636], [3.43, 1.327, 7.586], [1.965, 6.646, 8.871], [0.536, 7.417, 8.928], [2.674, 8.392, 17.068], [4.382, 4.26, 8.189], [8.768, 3.994, 9.884], [0.031, 8.687, 8.058], [7.431, 8.528, 7.634], [2.458, 9.602, 9.913], [4.729, 9.319, 11.307], [5.647, 8.897, 14.302], [0.649, 3.451, 6.309], [0.347, 5.81, 5.598], [6.913, 9.841, 9.904], [4.195, 2.248, 6.498], [9.213, 5.822, 5.913], [9.158, 5.789, 7.54], [4.042, 4.74, 12.012], [9.852, 1.128, 6.065], [6.848, 7.644, 11.324], [9.972, 3.108, 16.095], [8.248, 0.815, 6.238], [3.086, 7.684, 8.252], [8.273, 8.459, 6.218], [10.147, 2.132, 8.341], [3.126, 9.601, 11.391], [4.545, 3.28, 9.511], [3.798, 1.894, 9.058], [3.689, 3.025, 14.295], [0.365, 1.346, 12.164], [3.586, 8.155, 18.359], [9.248, 0.971, 22.347], [5.324, 9.808, 23.048], [6.854, 7.506, 18.684], [4.05, 2.665, 24.246], [5.523, 6.129, 22.735], [7.956, 1.653, 20.073], [9.626, 7.833, 21.973], [3.133, 5.226, 17.046], [0.825, 2.254, 20.774], [10.056, 5.826, 20.692], [8.612, 10.244, 18.413], [2.944, 7.691, 23.992], [2.147, 6.48, 21.069], [1.156, 4.341, 22.553], [5.417, 2.595, 22.705], [7.878, 0.929, 23.884], [0.486, 6.338, 22.535], [7.34, 4.864, 11.814], [10.1, 4.651, 16.656], [10.291, 5.227, 18.792], [2.704, 4.344, 23.855], [3.504, 9.646, 24.44], [8.889, 3.668, 22.014], [2.43, 9.372, 20.755], [0.085, 2.54, 22.812], [9.864, 1.426, 19.285], [6.123, 8.077, 23.537], [6.972, 5.916, 24.233], [3.91, 4.248, 22.21], [6.438, 4.314, 22.328], [9.948, 0.008, 16.056], [8.838, 9.45, 23.846], [1.249, 8.286, 23.082], [3.129, 4.964, 20.414], [7.704, 5.924, 16.472], [5.067, 2.451, 18.702], [6.94, 10.433, 19.897], [8.099, 7.55, 23.407], [8.081, 9.226, 20.8], [9.246, 2.598, 24.365], [1.202, 9.006, 17.399], [1.573, 2.674, 24.418], [1.674, 6.1, 24.296], [1.228, 0.682, 22.877], [7.272, 6.74, 21.721], [8.542, 7.315, 20.244], [8.994, 2.219, 17.1], [4.713, 6.113, 20.412], [10.335, 9.779, 22.284], [3.977, 7.718, 22.334], [1.163, 1.051, 18.367], [1.303, 0.465, 16.414], [6.261, 10.486, 24.623], [7.675, 3.645, 20.379], [9.479, 3.461, 19.304], [0.07, 10.329, 20.376], [3.145, 9.685, 16.142], [2.087, 0.715, 20.265], [7.848, 0.604, 16.708], [7.872, 5.458, 19.451], [8.01, 4.242, 23.731], [5.346, 9.449, 20.754], [6.541, 0.867, 22.319], [1.753, 5.295, 18.614], [7.738, 9.035, 16.047], [6.771, 2.681, 24.214], [9.402, 5.974, 23.743], [3.927, 0.869, 22.37], [4.129, 5.957, 24.254], [3.847, 8.133, 20.327], [2.803, 1.065, 24.016], [5.709, 2.734, 20.534], [10.287, 7.354, 15.256], [3.39, 3.97, 15.583], [2.288, 2.712, 13.472], [6.244, 0.891, 17.955], [9.644, 7.112, 18.496], [6.678, 5.861, 17.908], [0.522, 8.325, 13.523], [10.345, 2.562, 10.383], [6.508, 3.958, 18.262], [9.15, 5.67, 14.81], [7.843, 7.271, 13.949], [9.692, 8.507, 16.963], [8.909, 1.27, 13.383], [2.584, 6.988, 16.264], [7.457, 8.989, 14.205], [3.926, 10.122, 14.24], [7.431, 0.661, 14.749], [9.282, 3.278, 14.607], [2.697, 5.381, 12.627], [3.699, 1.206, 19.274], [2.493, 8.719, 12.58], [5.007, 5.945, 17.243], [3.777, 3.986, 18.615]]}, "structure_after_r2SCAN": {"cell_angstrom": [10.5, 10.5, 30.0], "elements": "O O O Si O O O Si Si Si O O O O Si O O O O O O O O O O Si Si O O O Si Si O Si O O Si O O O Si Si Si O Si O O Si O O O O O O O O Si O Si O O Si Si O Si O Si Si O Si O O O Hf O O Hf O O Hf O O O Hf O O Hf Hf Hf O O Hf Hf O O O Hf Hf O O O O O O O Hf O Hf Hf Hf O O O O O O O Hf O O Hf O O Hf O Hf O O O Hf Hf O Hf O O O O O O O O Hf Hf O O O O O O W Lu Lu O Lu O Lu Lu O W Lu O O O O O O O", "tags": "10011101101011011000001010011010111000100000101001110010001011000011011122122111111212222111221121222212211112121222111122112111111121211222212111111111111111111111111", "positions_angstrom": [[4.639, 1.453, 14.465], [8.244, 7.063, 5.377], [1.873, 1.411, 7.196], [1.481, 5.541, 11.693], [0.814, 4.198, 11.141], [2.203, 6.303, 10.409], [1.326, 9.439, 7.465], [6.69, 6.089, 10.967], [7.544, 3.474, 10.87], [7.905, 9.722, 8.672], [5.125, 5.854, 11.294], [9.821, 8.393, 6.655], [4.878, 3.811, 13.116], [1.367, 2.207, 15.924], [4.308, 3.884, 6.585], [1.938, 0.094, 14.124], [6.15, 3.117, 10.075], [9.495, 9.501, 9.002], [7.973, 9.884, 5.462], [5.726, 4.216, 5.862], [7.394, 2.097, 5.729], [3.8, 10.243, 7.69], [9.479, 9.527, 13.402], [7.485, 3.846, 7.778], [7.27, 5.914, 9.436], [7.238, 3.66, 6.166], [0.405, 1.994, 6.945], [3.165, 0.582, 11.943], [0.437, 6.393, 12.613], [1.698, 5.361, 7.932], [6.498, 9.166, 11.311], [2.68, 9.256, 8.313], [3.729, 3.785, 10.735], [1.978, 1.212, 12.919], [8.373, 2.274, 11.541], [7.784, 0.582, 7.791], [1.443, 4.853, 6.402], [3.001, 4.612, 5.891], [7.188, 9.959, 12.511], [8.394, 4.509, 5.387], [8.338, 4.94, 8.636], [3.43, 1.327, 7.586], [1.965, 6.646, 8.871], [0.536, 7.417, 8.928], [3.184, 8.222, 16.932], [4.382, 4.26, 8.189], [8.819, 3.992, 9.858], [0.031, 8.687, 8.058], [7.431, 8.528, 7.634], [2.512, 9.579, 9.905], [4.875, 9.279, 11.331], [5.978, 8.684, 14.316], [0.649, 3.451, 6.309], [0.347, 5.81, 5.598], [6.968, 9.845, 9.931], [4.195, 2.248, 6.498], [9.213, 5.822, 5.913], [9.158, 5.789, 7.54], [4.163, 4.727, 11.986], [9.852, 1.128, 6.065], [6.988, 7.618, 11.352], [10.441, 2.941, 15.984], [8.248, 0.815, 6.238], [3.086, 7.684, 8.252], [8.273, 8.459, 6.218], [10.147, 2.132, 8.341], [3.267, 9.557, 11.332], [4.584, 3.265, 9.494], [3.798, 1.894, 9.058], [3.991, 2.89, 14.171], [0.55, 1.311, 12.155], [4.116, 8.028, 18.223], [9.857, 0.718, 22.22], [5.933, 9.554, 22.92], [7.439, 7.277, 18.591], [4.659, 2.412, 24.118], [6.132, 5.875, 22.608], [8.6, 1.461, 20.018], [10.231, 7.588, 21.851], [3.678, 5.051, 16.957], [1.421, 2.017, 20.667], [10.636, 5.579, 20.576], [9.17, 10.042, 18.352], [3.553, 7.438, 23.864], [2.747, 6.248, 20.951], [1.765, 4.088, 22.425], [6.026, 2.342, 22.578], [8.487, 0.675, 23.756], [1.095, 6.084, 22.408], [7.391, 4.828, 11.778], [10.62, 4.491, 16.502], [10.865, 5.031, 18.66], [3.313, 4.091, 23.727], [4.114, 9.392, 24.313], [9.501, 3.423, 21.892], [3.048, 9.131, 20.672], [0.694, 2.286, 22.684], [10.472, 1.231, 19.203], [6.732, 7.823, 23.409], [7.581, 5.662, 24.105], [4.519, 3.995, 22.082], [7.047, 4.06, 22.201], [10.405, -0.176, 15.98], [9.447, 9.196, 23.718], [1.858, 8.033, 22.955], [3.717, 4.728, 20.3], [8.232, 5.74, 16.336], [5.63, 2.243, 18.614], [7.534, 10.262, 19.884], [8.708, 7.297, 23.279], [8.666, 8.995, 20.727], [9.855, 2.345, 24.237], [1.704, 8.814, 17.273], [2.182, 2.421, 24.29], [2.283, 5.846, 24.169], [1.837, 0.429, 22.749], [7.879, 6.462, 21.599], [9.128, 7.087, 20.145], [9.49, 2.064, 17.019], [5.299, 5.874, 20.252], [10.944, 9.525, 22.156], [4.586, 7.465, 22.206], [1.746, 0.849, 18.252], [1.768, 0.282, 16.304], [6.87, 10.232, 24.495], [8.292, 3.444, 20.256], [10.106, 3.255, 19.196], [0.684, 10.097, 20.259], [3.602, 9.516, 15.964], [2.677, 0.458, 20.173], [8.368, 0.441, 16.688], [8.495, 5.231, 19.277], [8.619, 3.988, 23.603], [5.943, 9.202, 20.654], [7.15, 0.614, 22.191], [2.324, 5.101, 18.517], [8.167, 8.867, 16.018], [7.38, 2.427, 24.086], [10.011, 5.721, 23.615], [4.536, 0.616, 22.242], [4.738, 5.703, 24.127], [4.446, 7.901, 20.191], [3.412, 0.811, 23.888], [6.325, 2.469, 20.421], [10.724, 7.286, 15.213], [3.802, 3.769, 15.51], [2.547, 2.634, 13.408], [6.808, 0.677, 17.957], [10.247, 6.924, 18.423], [7.232, 5.65, 17.792], [0.752, 8.357, 13.508], [10.411, 2.542, 10.393], [7.065, 3.752, 18.154], [9.69, 5.585, 14.664], [8.255, 7.193, 13.891], [10.15, 8.361, 16.961], [9.064, 1.213, 13.312], [3.12, 6.801, 16.16], [7.773, 8.872, 14.216], [4.291, 9.96, 14.034], [7.748, 0.516, 14.788], [9.689, 3.063, 14.52], [2.82, 5.343, 12.623], [4.268, 1.005, 19.185], [2.693, 8.626, 12.499], [5.554, 5.756, 17.131], [4.345, 3.779, 18.506]]}, "run_times": ["melt and quench of 2 cells with the learned potential PET-MAD, 64 runs (167 atoms): 3,317 to 6,830 s each on 4 vCPUs (AMD EPYC).", "r²SCAN relaxation, 128 runs (167 atoms): 148 to 882 s each on 16 vCPUs (AMD EPYC, Intel Xeon).", "HSE06 single point, 4 runs (167 atoms): 535 to 853 s each on 16 vCPUs (AMD EPYC, Intel Xeon)."]}